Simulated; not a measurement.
{"property": "formation energy and charge levels of a defect in a 2D semiconductor or insulator", "host": "monolayer SnS₂ (1T)", "formula": "SnS2", "defect": "an adatom of K", "symbol": "K_ad", "series": ["Adatoms on monolayer SnS₂, with what is put in changing", "Monolayers with K as an adatom, with the host changing"], "method": "Plane-wave PAW DFT in our DFT code, on a free-standing monolayer that repeats only in its plane, with no symmetry and no vibrations. r²SCAN+rVV10 made 89 rough relaxations in a cell of 36 sites at one k-point, from different sites, remade bonds, random moves and net spins, and from the lowest neutral shapes among 120 relaxations in the learned potential PET-MAD and in another. r²SCAN+rVV10 relaxed the lowest few at each charge in the main cell of 108 sites at Γ, and HSE06, which has no dispersion here, relaxed the lowest few of those, and each charge's shape at the next. r²SCAN+rVV10 also tried HSE06's lowest. rev-vdW-DF2 relaxed only r²SCAN+rVV10's lowest, or failing that HSE06's. Each of these three functionals has its own lattice, which is held. Forces were brought under 0.025 eV/Å. The charges from −2 to +2 were tried. The screened hybrid is a single point on HSE06's structure. It is r²SCAN with a share of exact exchange that follows the sheet's calculated screening, from 13% at short range to 100% at long range. Spin–orbit coupling is only in the values that name it, which are single points with any moment along the normal. Each listed charge's lowest state in the main cell was tested by our DFT code's search for lower electronic states. A charged cell is corrected to a lone defect by our own form of the dielectric-slab correction (after Komsa and others, Phys. Rev. X 4, 031044), with r²SCAN+rVV10's static polarisabilities and the far atoms' potentials.", "lab_check_and_known_error": "This kind missed its lab check for levels, sites and ionisation energies, and passed it for the type of doping. The levels were measured by tunnelling in Mo and W dichalcogenides on substrates, while these sheets are free, and are themselves uncertain by 0.1 to 0.35 eV. With spin–orbit shifts added, HSE06's one-electron levels missed 21 measured depths by 0.30 eV on average (14% of the gap, against a mark of 10%), mostly by being shallower, and ordered 87% of clearly different pairs rightly. Its charge transition levels missed 12 by 0.29 eV (15%), the screened hybrid's by 0.27 (14%), and both ordered only 55% rightly. HSE06 had the measured type of doping in 24 of 26 cases, and the site, shape or spin in 10 of 14, some of them measured on thicker crystals, and two hosts' ionisation energies missed by 3% on average. Before doubtful measurements were set aside those were 25 of 29, 10 of 15 and, for three hosts, 6%. No formation energy was checked against a measurement. In r²SCAN+rVV10, and mostly in Mo and W dichalcogenides, a cell about twice as large moved formation energies and levels by 0.02 eV on average (under 1% of the mean energy or gap), though a shallow carrier's can move by 0.2. In that functional VASP repeated 49 formation energies to 0.02 eV on average (0.7% of their mean size), and 99 levels to under 0.01 eV (0.3% of the gap). In 59 cases from across this kind, a search with three times the starts found an HSE06 state that was over 0.1 eV lower (4% of a typical gap) at 10 of 195 charges, by up to 0.85 eV, though at none in a Mo or W dichalcogenide.", "definitions": "A defect counts as named while its guests stay near their sites and no other atom leaves its own by most of a bond. Other defects of the same atoms, such as swaps, weren't searched in full. Charge transition levels are thermodynamic, between the lowest shapes and spins found at each charge, and include the weakly screened energy of charging a sheet in vacuum. Of the band gaps, only the screened hybrid's and G₀W₀'s have that energy too, so a level just beyond another method's edge (a negative depth) can be inside a free sheet's gap. The screened hybrid's depths can be a few tenths of an eV too large, as its gap is mostly wider than G₀W₀'s and lacks spin–orbit coupling. A substrate or a dielectric would narrow the gap, and make donors and acceptors shallower. A carrier spreads over the cell if its mean weight on the outer half of the atoms is over 60% of that on all. A charge that is only such a carrier isn't counted, and a method that doesn't hold a charge has no value for its levels. A defect that is positive at mid-gap acts as a donor, and one that is negative as an acceptor, while a neutral one may still be a deep trap. There two charges are given where a level lies within 0.1 eV, and a neutral defect's spread carrier counts as given up. The screening length is 2π times the in-plane polarisability. One-electron levels are Kohn–Sham eigenvalues above that method's valence band, aligned by the far atoms with no charge correction. They're among the ten bands on either side of the last filled one, less those that spread over the cell. Without spin or spin–orbit coupling each holds two electrons. HSE06's solid reservoirs have r²SCAN+rVV10's cells, which are scaled to its own minimum unless they hold layers, chains or molecules. In a limit that is rich in one of the host's elements, the monolayer sets the other's, and no further compound is considered. A method in which the monolayer is unstable against its elements has no such limits. Heights count from the bent sheet, and nearest atoms are in Å from the defect's middle, with z along the normal. Moments are Hirshfeld's. A small v is a vacancy.", "notes": ["At the charge +2, r²SCAN+rVV10 didn't hold a further hole at the defect.", "At the charge -2, r²SCAN+rVV10 didn't hold a further electron at the defect."], "host_values": {"lattice_constants_Å": {"HSE06": [3.66], "r²SCAN+rVV10": [3.655], "rev-vdW-DF2": [3.683]}, "bonds_in_HSE06_Å": {"Sn–S": [2.56]}, "band_gap_eV": {"HSE06": 2.52, "screened hybrid": 3.58, "r²SCAN+rVV10": 1.95, "rev-vdW-DF2": 1.48, "r²SCAN+rVV10 with spin–orbit coupling": 1.96, "G₀W₀ from r²SCAN, on HSE06's structure": 3.38}, "valence_band_from_the_vacuum_eV": {"HSE06": -7.44, "screened hybrid": -8.03, "r²SCAN+rVV10": -7.11, "rev-vdW-DF2": -6.95, "r²SCAN+rVV10 with spin–orbit coupling": -7.11}, "static_screening_length_in_r²SCAN+rVV10_Å": 46.2, "carriers_trapped_by_the_perfect_sheet": {"about": "In the same cells and methods, the sheet with no defect was searched for a pair of holes or of electrons that traps itself, from joined atoms and broken bonds, and in HSE06 for a single carrier, from a few distortions. A positive depth means that they are lower trapped than in the band, and a negative one that the state is metastable. No barrier to trapping was calculated, and none of this was checked against a measurement.", "states": [{"carriers": "two holes", "structure_in_HSE06": "Of the host's atoms, these have drawn together: S–S from 3.66 to 2.11 Å. Of the host's atoms, these have drawn apart: S–Sn from 2.56 to 3.73 Å and S–Sn from 2.56 to 3.74 Å. The sheet bends by 0.2 Å across the cell.", "transition": "(+2/0)", "above_the_valence_band_eV": {"HSE06": 0.08, "screened hybrid": 0.51, "r²SCAN+rVV10": -0.37}}]}, "formation_energy_eV_per_formula_unit": {"HSE06": -1.36, "r²SCAN+rVV10": -1.38, "rev-vdW-DF2": -1.11}}, "formation_energy_when_neutral_eV": {"caution": "Some of these results are doubtful; see the notes after them.", "from bcc K": {"HSE06": -1.62, "r²SCAN+rVV10": -1.99, "rev-vdW-DF2": -2.03}, "notes_on_the_results": {"caution": ["A carrier spreads over the cell, so this value depends on the cell's size. In r²SCAN+rVV10 it moves by +0.18 eV from Γ to the zone's boundary."]}}, "energy_released_as_the_free_neutral_atom_joins_the_sheet_eV": {"HSE06": 2.46, "r²SCAN+rVV10": 2.9, "rev-vdW-DF2": 2.86}, "charge_with_the_Fermi_level_at_mid_gap": {"HSE06": "+1", "screened hybrid": "+1", "r²SCAN+rVV10": "+1", "rev-vdW-DF2": "+1"}, "charges_stable_within_the_gap": {"HSE06": [1, 0], "screened hybrid": [1, 0, -1]}, "charge_transition_levels": [{"transition": "(+1/0)", "caution": "Some of these results are doubtful; see the notes after them.", "from_the_vacuum_eV": {"HSE06": -5.31, "screened hybrid": -5.3, "r²SCAN+rVV10": -5.51, "rev-vdW-DF2": -5.81, "r²SCAN+rVV10 with spin–orbit coupling": -5.51}, "above_the_valence_band_eV": {"HSE06": 2.13, "screened hybrid": 2.73, "r²SCAN+rVV10": 1.6, "rev-vdW-DF2": 1.13, "r²SCAN+rVV10 with spin–orbit coupling": 1.6}, "below_the_conduction_band_eV": {"HSE06": 0.4, "screened hybrid": 0.86, "r²SCAN+rVV10": 0.35, "rev-vdW-DF2": 0.35, "r²SCAN+rVV10 with spin–orbit coupling": 0.35}, "notes_on_the_results": {"caution": ["A carrier spreads over the cell, so this is a shallow, band-like level whose depth is mostly set by the cell's size, above all in the screened hybrid. In r²SCAN+rVV10 it moves by +0.18 eV from Γ to the zone's boundary."]}}, {"transition": "(0/-1)", "caution": "Some of these results are doubtful; see the notes after them.", "from_the_vacuum_eV": {"HSE06": -4.7, "screened hybrid": -4.73}, "above_the_valence_band_eV": {"HSE06": 2.75, "screened hybrid": 3.29}, "below_the_conduction_band_eV": {"HSE06": -0.22, "screened hybrid": 0.29}, "notes_on_the_results": {"caution": ["A carrier spreads over the cell at one of the two charges, so this value depends on the cell's size."]}}], "agreement_of_the_methods": "HSE06, r²SCAN+rVV10 and rev-vdW-DF2 agree on the sign of the formation energy from the elements, and span 0.41 eV, or 20% of the largest. HSE06, screened hybrid, r²SCAN+rVV10 and rev-vdW-DF2 agree on its charge at mid-gap. From the vacuum, the 4 functionals' (+1/0) levels span 0.51 eV, or 20% of HSE06's gap. From the vacuum, the 2 functionals' (0/-1) levels span 0.03 eV, or 1% of HSE06's gap.", "states": [{"charge": 1, "method": "HSE06", "net_spin_μB": 0, "structure": "One K lies 2.48 Å beyond the sheet's outer plane of atoms, in line with a site of Sn along the normal, with 3 S at 3.25 (×2) and 3.26 Å and 1 Sn at 4.01 Å.", "Bader_charges_e": ["K +0.92"], "one_electron_levels_in_the_gap_eV": {"HSE06": [], "r²SCAN+rVV10 with spin–orbit coupling": []}, "charge_correction_eV": 0.87, "nearest_atoms": ["K 0.00 0.00 3.89", "S 1.80 -1.05 1.40", "S -0.01 2.09 1.40", "S -1.82 -1.05 1.41", "Sn -0.01 0.00 -0.12"], "next_states_found": [{"higher_by_eV": {"HSE06": 0.0}, "net_spin_μB": 0, "structure": "One K lies 2.49 Å beyond the sheet's outer plane of atoms, in line with a site of S on the sheet's far side along the normal, with 3 S at 3.25 Å."}]}, {"charge": 0, "method": "HSE06", "net_spin_μB": 1, "structure": "One K lies 2.40 Å beyond the sheet's outer plane of atoms, in line with a site of S on the sheet's far side along the normal, with 3 S at 3.18 Å.", "Bader_charges_e": ["K +0.91"], "electrons_spread_over_the_cell": 1, "one_electron_levels_in_the_gap_eV": {"HSE06": [], "r²SCAN+rVV10 with spin–orbit coupling": []}, "nearest_atoms": ["K 0.00 0.00 3.83", "S -1.80 1.04 1.44", "S 0.01 -2.09 1.44", "S 1.82 1.04 1.44", "Sn 0.01 2.13 -0.04", "Sn -1.84 -1.07 -0.04", "Sn 1.85 -1.07 -0.04"], "next_states_found": [{"higher_by_eV": {"HSE06": 0.01}, "net_spin_μB": 1, "structure": "One K lies 2.37 Å beyond the sheet's outer plane of atoms, in line with a site of Sn along the normal, with 3 S at 3.17 Å and 1 Sn at 3.91 Å."}]}, {"charge": -1, "method": "HSE06", "net_spin_μB": 0, "structure": "One K lies 2.12 Å beyond the sheet's outer plane of atoms, in line with a site of Sn along the normal, with 3 S at 3.09 Å and 1 Sn at 3.78 Å.", "Bader_charges_e": ["K +0.88"], "one_electron_levels_in_the_gap_eV": {"HSE06": ["1.92: filled, 67% on S, 33% on Sn"]}, "charge_correction_eV": 0.38, "nearest_atoms": ["K 0.00 0.00 3.49", "S 2.00 -1.16 1.43", "S 0.00 2.31 1.43", "S -2.00 -1.15 1.43", "Sn 0.00 0.00 -0.29"]}], "lowest_neutral_shapes_of_the_search": [{"method": "r²SCAN+rVV10, roughly, in the small cell", "above_the_lowest_eV": 0.0, "net_spin_μB": 1, "structure": "One K lies 2.25 Å beyond the sheet's outer plane of atoms, in line with a site of Sn along the normal, with 3 S at 3.11 Å and 1 Sn at 3.84 Å."}, {"method": "r²SCAN+rVV10, roughly, in the small cell", "above_the_lowest_eV": 0.04, "net_spin_μB": 1, "structure": "One K lies 2.29 Å beyond the sheet's outer plane of atoms, in line with a site of S on the sheet's far side along the normal, with 3 S at 3.09 (×2) and 3.14 Å."}], "run_times": ["r²SCAN+rVV10 single point in our DFT code (36 atoms): 12 s on 4 vCPUs (AMD EPYC).", "r²SCAN+rVV10 rough relaxations of the search, up to eight in turn, in our DFT code, 18 runs (37 atoms): 78 to 6,104 s each on 4 vCPUs (AMD EPYC, Intel Xeon).", "relaxations with a learned potential, and not DFT (37 atoms): 8 s on one shared H100.", "relaxations with the learned potential PET-MAD, and not DFT (37 atoms): 79 s on 16 vCPUs (AMD EPYC).", "r²SCAN+rVV10 single point in our DFT code, 4 runs (108 to 109 atoms): 27 to 85 s each on 16 vCPUs (AMD EPYC).", "r²SCAN+rVV10 relaxation in our DFT code, 12 runs (109 atoms): 80 to 1,933 s each on 16 vCPUs (AMD EPYC, Intel Xeon).", "HSE06 single point in our DFT code (108 atoms): 14 s on one H100.", "HSE06 relaxation in our DFT code, 5 runs (109 atoms): 10 to 21 s each on one H200.", "HSE06 relaxation in our DFT code, 2 runs (109 atoms): 15 to 26 s each on one H100.", "HSE06 search for a lower electronic state in our DFT code, 2 runs (109 atoms): 29 to 35 s each on one H200.", "HSE06 search for a lower electronic state in our DFT code, 2 runs (109 atoms): 944 to 2,026 s each on 16 vCPUs (AMD EPYC, Intel Xeon).", "r²SCAN+rVV10 search for a lower electronic state in our DFT code, 4 runs (109 atoms): 84 to 264 s each on 16 vCPUs (AMD EPYC, AMD EPYC 9R45, Intel Xeon).", "screened hybrid single point in our DFT code (108 atoms): 26 s on one H200.", "screened hybrid single point with a search for a lower electronic state in our DFT code, 2 runs (109 atoms): 40 to 81 s each on one H200.", "rev-vdW-DF2 single point in our DFT code (108 atoms): 23 s on 16 vCPUs (AMD EPYC).", "rev-vdW-DF2 relaxation with a search for a lower electronic state in our DFT code, 3 runs (109 atoms): 51 to 129 s each on 16 vCPUs (AMD EPYC, Intel Xeon).", "r²SCAN+rVV10 spin–orbit single point in our DFT code (108 atoms): 13 s on one H200.", "r²SCAN+rVV10 spin–orbit single point with a search for a lower electronic state in our DFT code, 2 runs (109 atoms): 13 to 25 s each on one H200.", "HSE06 search for a lower electronic state in our DFT code (109 atoms): 38 s on one H100.", "screened hybrid single point with a search for a lower electronic state in our DFT code (109 atoms): 37 s on one H100."]}